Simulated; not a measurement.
{"formula": "KSrCoH6", "space_group": "F-43m", "property": "point defect", "of": {"defect": "Li on Sr's site"}, "method": {"name": "r²SCAN supercell at one k-point, searched from several starting structures in PBEsol, corrected for its size, and set against HSE06's band edges", "program": "VASP 6.6.1, with our DFT code for the band edges and the permittivity, and pydefect 0.10.1 for the correction", "known_error": "Twenty-four acceptors' levels were 0.26 eV from measured ones on average, and mostly too deep; formation energies were 0.5 eV off for Schottky and Frenkel pairs, nearly all in halides, and a like calculation of neutral oxygen vacancies was 0.8 eV off."}, "notes": ["Charges from +1 to −1 were calculated, in a supercell of 72 atoms whose images lie 10.7 Å apart. There, at one mean-value k-point, away from Γ, VASP relaxed twelve defect structures with PBEsol, and then, with r²SCAN, the best at each charge that the defect held. A relaxation stops, often at its first step in the second functional, once it is predicted to gain under 4 meV more in the first or 8 meV in the second, and that gain is counted. One that runs out of steps may have up to 50 meV left. The size correction (after Kumagai and Oba) uses a static permittivity of 7.7.", "Each charge's spin was chosen at a k-point that splits degenerate levels, and in PBEsol unless another came close there, so a higher one may be the true one. Only the nearest neighbours are listed, so longer bonds may be left out.", "The remaining notes are on the crystal's structure and ground state.", "The gap in r²SCAN is typically 20 to 30% too narrow, by our tests."], "caution": "Some of these results are doubtful; see the notes after them.", "values": {"stable_charges": null, "transition_levels": null, "formation_energy_with_fermi_level_at_valence_band_top_eV": null, "formation_energy_with_fermi_level_in_mid_gap_eV": null}, "structure": {"cell": {"a": 7.536}, "sites": [["K", "4a", 0, 0, 0], ["Sr", "4b", 0.5, 0.5, 0.5], ["Co", "4c", 0.25, 0.25, 0.25], ["H", "24g", 0.0448, 0.25, 0.25]], "relaxed_in": "r²SCAN", "starting_structure": "a calculated one, made by putting other elements into a structure from the Materials Project or the Crystallography Open Database and relaxing it with the learned potential PET-OMat"}, "ground_state": {"method": "r²SCAN", "program": "our DFT code", "energy_above_hull_meV_per_atom": 0, "magnetic_order": "none"}, "notes_on_the_results": {"notes": ["The band edges are HSE06's, by our DFT code, 4.4 eV apart. Aligned by the mean electrostatic potential, HSE06's valence-band top lies 1.50 eV below r²SCAN's, and its conduction-band bottom 0.50 eV above r²SCAN's, whose gap is 2.37 eV with the supercell's settings. Unless it is said below, a deep level stays put while those edges move, so its depth changes by that edge's shift.", "The defect's levels aren't settled, since at a charge of +1 and 0 a run didn't finish or didn't settle.", "The study goes on without counting those runs of the defect, so none of the numbers below is settled. As the Fermi level rises through the gap, the defect's charge goes from +1 to 0, then −1. (+1/0) lies 1.55 eV above the valence-band top and 2.83 eV below the conduction-band bottom. (0/−1) lies 2.10 eV above the valence-band top and 2.28 eV below the conduction-band bottom. A missing state could only deepen the acceptor level.", "At a charge of −1, it has 6 H at 2.18 to 2.66 Å and 2 Co at 2.83 to 2.89 Å, where Sr had 12 H at 2.69 Å and 4 Co at 3.26 Å (of which 2 Co are now 3.87 Å away and 6 H are now 2.97 to 3.37 Å away), and lies 0.7 Å off the site. At a charge of 0, with one unpaired electron and 92% of the atoms' spin on two Co, it has 6 H at 2.11 to 2.62 Å and 2 Co at 2.79 Å, where Sr had 12 H at 2.69 Å and 4 Co at 3.26 Å (of which 2 Co are now 4.03 Å away and 6 H are now 3.06 to 3.52 Å away), and lies 0.9 Å off the site. At a charge of +1, with two unpaired electrons and 89% of the atoms' spin on two Co, it has 7 H at 2.01 to 2.72 Å and 2 Co at 2.72 to 2.83 Å, where Sr had 12 H at 2.69 Å and 4 Co at 3.26 Å (of which 2 Co are now 3.99 Å away and 5 H are now 2.94 to 3.62 Å away), and lies 0.9 Å off the site, and one H atom has moved 1.4 Å off its site.", "Formation energy, not settled: 3.22 eV with the Fermi level in mid-gap (1.76 eV at the valence-band top and 1.03 eV at the conduction-band bottom), with chemical potentials, counted from the elements at 0 K, of −0.50 eV for Li and −0.96 eV for Sr, in equilibrium with elemental Co, solid KH from the Materials Project, solid Sr₂CoH₆ (structure by analogy) and solid K₂LiCoH₆ from our own calculations. By these energies the crystal can't form from H₂ at 1000 K and 1 bar (−0.71 eV for H), so the growth that needs the least of that gas is taken, whether or not it is the best.", "At a charge of 0 the defect can capture an electron from the conduction-band bottom, which frees 2.28 eV. Its luminescence isn't settled, since its levels aren't, so these numbers are only for information. The atoms then move, by 2.1 amu^½ Å in mass-weighted distance, and give 0.54 eV to phonons, so the emission peaks at 1.74 eV. Of that relaxation, 0.32 eV is the correction for the cell's size, mostly for the ions' polarisation beyond it. The motion and its forces are only those within the cell. By the forces that set off that motion, the phonons' mean energy is 82 meV, and so the Huang–Rhys factor is 6.5. That makes the band 0.49 eV wide at half its height in the cold, and 0.51 eV at 300 K. The two states' parabolas cross 1.4 eV up, which is the classical barrier to capture without light. Any error in HSE06's gap passes into these energies.", "At a charge of +1 and 0 at least one starting structure didn't settle, or rearranged the whole cell, and is left out."]}, "run_times": {"this_property": ["Our DFT code, r²SCAN single point (9 atoms, 5×5×5 k-mesh): 6 s on 4 vCPUs (Intel Xeon).", "Our DFT code, HSE06 single point with band energies (9 atoms, 5×5×5 k-mesh, bands at 2 k-points): 15 s on 16 vCPUs (Intel Xeon).", "Our DFT code, r²SCAN single point with band energies (9 atoms, 6×6×6 k-mesh, bands at 4 k-points): 9 s on 4 vCPUs (Intel Xeon).", "Our DFT code, r²SCAN DFPT Γ-point phonons, permittivity and Born charges with their ground state (9 atoms, 5×5×5 k-mesh, further k-points of its own for the field's response): 47 s on 4 vCPUs (Intel Xeon).", "pydefect, finite-size charge corrections, 10 runs: 1 to 3 s each on 4 vCPUs (AMD EPYC), summing to 21 s.", "Its runs, timed or not, include those on the perfect crystal, and any on an element, but not those behind its hull of competing phases."]}}